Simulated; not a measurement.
{"formula": "CuI", "space_group": "F-43m", "property": "an insulator's onset of absorption, refractive index and limiting solar efficiency", "method": {"name": "an absorption spectrum, starting from the crystal as relaxed in r²SCAN+rVV10", "program": "dft", "settings": {"gap": "own", "wavelength": 589, "thickness": 500}, "run_in": "r²SCAN+rVV10", "by_quantity": ["optical gap: r²SCAN+rVV10 with independent particles and r²SCAN+rVV10's gap, where absorption reaches 1 per μm", "birefringence: r²SCAN+rVV10 with independent particles and r²SCAN+rVV10's gap, at long wavelengths; in size", "electronic permittivity: r²SCAN+rVV10 with independent particles and r²SCAN+rVV10's gap", "refractive index: r²SCAN+rVV10 with independent particles and r²SCAN+rVV10's gap, at long wavelengths"], "in_general": "Direct transitions are summed as independent particles, usually on r²SCAN's bands, and all are moved by one shift, to the chosen method's least direct gap. Excitons, local fields, phonons and spin–orbit coupling are left out. Abbe numbers are typically a quarter too high, and absorption near the edge is often only half the measured. The DFT code gives the shifted dielectric function and the gap's transitions, from few k-points, since it interpolates by k·p theory. Our own scripts work out the absorption, indices, Kane energy and a film's limiting efficiency under NREL's ASTM G173 spectrum."}, "structure": {"cell": {"a": 5.981}, "sites": [["Cu", "4a", 0, 0, 0], ["I", "4c", 0.25, 0.25, 0.25]], "relaxed_in": "r²SCAN+rVV10", "starting_structure": "a measured one from the Crystallography Open Database"}, "values": {"photon_energy_at_which_absorption_reaches_1_per_μm_in_eV": 1.74, "height_of_the_onset_of_absorption_above_the_band_gap_in_eV": 0.07, "Kane_energy_of_the_transition_across_the_least_direct_gap_in_eV": 5.02, "spread_of_the_onset_of_absorption_between_polarisations_in_eV": 0, "absorption_coefficient_at_589_nm_in_per_μm": 2.58, "limiting_solar_efficiency_of_a_film_500_nm_thick_in_%": 25.8, "refractive_index_at_589_nm": 2.69, "refractive_index_at_589_nm_if_that_lies_below_the_direct_gap": null, "long-wave_refractive_index_by_independent_particles": 2.47, "electronic_permittivity_by_independent_particles": 6.1, "birefringence_at_589_nm": 0, "birefringence_at_589_nm_if_that_lies_below_the_direct_gap": null, "long-wave_birefringence_by_independent_particles": 0, "Abbe_number": null}, "notes_on_the_results": {"notes": ["Optical spectrum by independent particles, in the DFT code with r²SCAN+rVV10, without excitons, local fields, phonons or spin–orbit coupling. The least direct gap is the same as in r²SCAN+rVV10, 1.67 eV. That is also its band gap.", "The transition across r²SCAN+rVV10's least direct gap, at Γ, is allowed: its Kane energy 2|p|²/m is 5.02 eV, as a mean over polarisations. That is summed over the 3 transitions within about 0.03 eV of the lowest.", "Averaged over polarisations, absorption reaches 1 per μm (10⁴ cm⁻¹) at 1.74 eV, which is 0.07 eV above the band gap of 1.67 eV, and 10 per μm at 3.14 eV. At 589 nm (2.10 eV) it is 2.6 per μm.", "Up to 9 eV, the mean ε₂ has peaks of 3.9 at 3.4 eV, 11 at 4.7 eV, 7.2 at 6.3 eV and 11 at 7.6 eV.", "With the ions held, the mean permittivity is 6.10 in the static limit, for a long-wave index of 2.47. At 589 nm the refractive index is 2.69. That photon's energy lies above the direct gap, so the index there is the real part of a complex one, and can change fast with the wavelength. The index rises by 0.0798 from 656 to 486 nm, for an Abbe number of 21.2, which doesn't count, since the crystal absorbs at or near those wavelengths.", "Sunlight (AM1.5G) offers 23.2 mA/cm² above the band gap of 1.67 eV, of which a film 500 nm thick on a mirror, with no reflection at its front, absorbs 20.4. With only the radiative loss of a perfect absorber with that gap, the film's efficiency would be 25.8%."]}, "run_times": {"this_calculation": ["r²SCAN+rVV10 single point with independent-particle optics, 2 runs (2 atoms, 7×7×7 k-mesh): 8 s (11 empty bands) and 16 s (1 k-point for the optics, 5 empty bands) on 4 vCPUs (Intel Xeon)."]}}